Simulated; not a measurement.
{"material": "amorphous Si₆₃Al₃₂Ca₅ oxide", "nominal_atomic_percent": {"Al": 11.47, "Ca": 1.79, "O": 64.16, "Si": 22.58}, "how_its_cells_were_made": "The learned potential PET-MAD-S 1.6 cooled 6 melts of about 101 atoms (starting temperature 3800 to 4300 K) at 83 to 95 K/ps, with its pressure corrected to DFT's, to 45% of their starting temperature, and then to 300 K in a few ps. VASP, in r²SCAN+rVV10 without spin, then relaxed each glass's atoms and volume at 0 K. Springs kept the hot anions from pairing. So fast a quench leaves more disorder than a real glass has, and the composition may really crystallise or unmix.", "cell": "Number 3 of 6. One cell's values scatter about the glass's.", "atoms_in_the_cell": {"Al": 12, "Ca": 1, "O": 65, "Si": 23}, "structure": {"method": "A learned potential's quench, last relaxed in r²SCAN+rVV10 by our DFT code.", "cubic_cell_side_angstrom": 11.167, "positions_angstrom": {"Al": [[9.71, 4.81, 2.82], [2.1, 1.69, 6.59], [10.17, 1.69, 9.39], [10.37, 8.0, 3.96], [0.66, 3.31, 4.45], [6.02, 3.63, 6.24], [0.34, 3.53, 0.27], [8.77, 4.71, 5.36], [1.78, 4.51, 2.13], [0.48, 7.08, 1.83], [6.86, 6.72, 0.15], [8.73, 2.1, 0.88]], "Ca": [[4.32, 2.44, 3.7]], "O": [[10.23, 6.54, 2.89], [3.93, 1.74, 1.74], [7.53, 10.08, 8.62], [8.0, 6.21, 5.86], [3.96, 8.54, 9.53], [2.12, 3.81, 3.67], [5.73, 0.89, 8.73], [9.5, 9.45, 3.53], [2.71, 7.86, 7.35], [4.68, 3.86, 0.36], [2.27, 6.97, 4.9], [1.88, 6.14, 1.7], [5.09, 6.28, 8.81], [9.08, 3.06, 2.39], [7.82, 0.84, 7.0], [7.08, 2.41, 0.55], [7.02, 5.01, 0.26], [3.73, 1.99, 10.19], [3.13, 4.63, 9.2], [3.53, 7.93, 2.73], [8.47, 1.19, 9.47], [8.73, 7.69, 7.84], [6.8, 7.86, 9.76], [5.44, 3.94, 7.81], [10.9, 8.15, 0.73], [1.87, 6.93, 9.66], [8.03, 5.0, 3.66], [6.44, 9.49, 5.14], [10.16, 2.44, 11.06], [1.05, 5.2, 7.83], [11.15, 4.3, 1.81], [5.79, 8.57, 7.62], [1.23, 0.32, 7.17], [0.58, 4.72, 10.26], [2.85, 1.14, 5.07], [5.77, 6.43, 3.08], [2.53, 9.67, 4.45], [4.58, 7.7, 5.55], [7.86, 3.4, 6.17], [9.36, 0.72, 2.13], [0.39, 0.64, 9.57], [5.86, 8.95, 2.58], [5.62, 4.58, 4.88], [8.68, 9.75, 1.04], [6.03, 3.84, 2.49], [7.31, 10.92, 3.09], [8.68, 1.5, 4.59], [1.35, 9.38, 8.98], [10.28, 7.62, 5.65], [5.3, 7.27, 0.7], [3.1, 11.13, 8.96], [3.63, 5.48, 6.74], [6.03, 1.99, 5.45], [2.08, 3.3, 0.76], [9.33, 8.79, 9.98], [4.74, 11.03, 3.85], [0.85, 8.24, 3.21], [4.24, 10.27, 6.29], [0.01, 1.84, 3.75], [10.27, 4.23, 4.45], [10.49, 3.0, 8.27], [9.95, 5.18, 6.82], [3.49, 2.08, 7.56], [0.91, 3.14, 6.23], [8.4, 7.2, 0.72]], "Si": [[5.04, 7.61, 2.24], [6.22, 3.75, 0.84], [3.27, 6.94, 6.16], [5.3, 7.84, 8.97], [7.62, 1.8, 5.75], [8.12, 8.65, 8.97], [4.09, 1.24, 8.82], [3.51, 10.84, 4.94], [1.68, 5.37, 9.32], [11.15, 4.1, 7.34], [9.26, 6.83, 6.59], [7.32, 0.52, 8.53], [5.28, 9.02, 6.17], [2.36, 8.19, 3.81], [1.48, 10.99, 8.69], [3.62, 2.62, 0.48], [9.38, 8.42, 0.38], [9.65, 1.84, 3.35], [6.39, 5.04, 3.54], [6.06, 10.1, 3.67], [2.46, 8.23, 8.92], [4.31, 5.01, 8.16], [8.72, 10.37, 2.5]]}}, "density": {"method": "The volume that VASP's r²SCAN+rVV10 gave after the learned potential's quench.", "known_error": "It was 4% from the measured density (root mean square) in 45 oxide glasses and dense films.", "g_per_cm3": 2.44}, "thermal_conductivity": {"method": "Calculated by the harmonic theory of Allen and Feldman, in r²SCAN+rVV10 without spin, by our plane-wave PAW DFT code. That relaxed the cell's atoms again at its volume, to 0.003 eV/Å, and found its force constants by perturbation theory, at 500 eV and Γ. They were interpolated to 4×4×4 wavevectors, with the long-ranged forces of the Born charges. A mode's diffusivity sums its couplings to the others by the heat flux, and we gave that sum's delta function a Gaussian's standard deviation of 1.5 meV, which is four spacings of the lower half of the modes. The modes have Bose–Einstein statistics, and the structure is frozen at every temperature. Anharmonicity, the long free paths of sound waves, any electrons' heat and a film's interfaces are left out.", "known_error": "It usually reads low, and it failed its check on films. For about 55 bulk oxide glasses at room temperature, it gave a median 0.8 of the measured value, and 0.65 to 1.1 for eight in ten. About a quarter of those were measured as diffusivities, which we multiplied by our own heat capacities. For 19 oxide and nitride films the median was 0.8 too, but that range was 0.5 to 1.6, and it predicted the changes between one laboratory's films no better than assuming none. In–Zn and In–Ga–Zn oxides read 0.45 to 0.75, and no oxide of Hf or Zr could be checked. Other temperatures are nearly unchecked, and the cold values can be much lower still, as Si₃N₄'s was at 100 K.", "at_300_k_w_per_m_k": 0.878, "along_x_y_and_z_at_300_k_w_per_m_k": [0.909, 0.827, 0.9], "by_temperature_w_per_m_k": {"100 K": 0.416, "150 K": 0.594, "200 K": 0.719, "250 K": 0.81, "300 K": 0.878, "400 K": 0.972, "500 K": 1.03, "600 K": 1.07}}, "dielectric_response": {"method": "Perturbation theory in r²SCAN+rVV10 by our DFT code, on a shifted 2×2×2 mesh, with the ions' part from the harmonic modes at Γ. One soft mode can dominate that part in a cell.", "known_error": "These weren't themselves checked against measurements. In 356 oxide cells both constants were a median 2% above those of a method in VASP, whose static constant erred by about 25% against measured oxides. That one was 1.6 to 1.8 times too high for five of nine films with much La or Zr, and only 0.4 to 0.6 of the four highest measured constants, those of Nb₂O₅, SrTa₂O₆, LaLuO₃ and a bismuth borate.", "electronic_dielectric_constant": 2.32, "static_dielectric_constant": 4.85, "mean_born_charges_e": {"Al": 2.62, "Ca": 2.32, "O": -1.65, "Si": 3.18}}, "run_times": ["r²SCAN+rVV10 relaxation, perturbation theory with a field and Allen–Feldman sums in our DFT code (101 atoms): 420 s on 16 vCPUs (AMD EPYC)."]}